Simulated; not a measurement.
{"fragment": "CHC(C)NCHC", "formula": "C5H2N", "face": "Ni(111)", "about": "Part of a network of reactions for the thermal atomic layer deposition of Ni on itself. The slab was cut from the crystal at rev-vdW-DF2's lattice (a = 3.497 Å), and is 6.1 Å thick, with its lowest 50% of atoms held. It's a magnet in rev-vdW-DF2, with up to 0.7 μB on an atom, and the learned potentials that proposed its structures take no spin. In rev-vdW-DF2's tests of this slab with Cl, CO and an adatom, a finer k-mesh than the energies' moved an energy of adsorption by up to 0.01 eV (0.8%), a wider cell (where the site was the same) by 0.007 eV (0.4%), and more held layers by 0.01 eV (0.6%), where the percentages are of those energies' mean size. r²SCAN+rVV10 makes the clean slab a stronger magnet than rev-vdW-DF2 does (0.81 μB an atom against 0.65), and can stand apart on it: counted from CH₄ and H₂, it puts a C atom 0.48 eV higher, against at most 0.13 on the pure metals without spin.", "method": "Plane-wave PAW DFT. rev-vdW-DF2 made the structures and vibrations, from starts that learned potentials proposed, and r²SCAN+rVV10, optB88-vdW and RPBE are single points on those structures. optB88-vdW is close kin to rev-vdW-DF2, so their agreement shows little, and RPBE has no dispersion, so it binds large fragments too weakly. A star marks what is adsorbed. Each fragment is alone in its cell on a clean face, where a film that grows is crowded and rough. Energies are electronic, with no zero-point energy unless they say so. The slab is Ni64, with its lowest 32 atoms held, in a cell of 0.85 nm² by 22.5 Å, with a dipole correction. Its k-mesh is 2×2 shifted for structures and 3×3 shifted for energies, which are extrapolated from a Gaussian smearing of 0.2 eV. Each energy had a search for lower electronic states. rev-vdW-DF2's also tested for a magnet, and the other methods have spin only where it found one. Free molecules and solids were relaxed in rev-vdW-DF2 too, in cells and meshes of their own, and each method has one cutoff for them and the slab. Atoms count as bonded within 1.22 times the sum of their covalent radii plus 0.1 Å, and hollows of different stacking aren't told apart. Wavenumbers are with the slab held still, so by the reduced mass the stretch of a bond to one of its atoms is too low, by up to about half where that atom is much the lighter.", "search": "The learned potential PET-MAD relaxed 112 starts, which were made by docking it at random sites. It then tried 96 changes to the lowest. Another learned potential relaxed 144 more starts. DFT relaxed 5 of the proposed structures.", "known_errors": ["Against 9 binding energies of H, O and small molecules on Ru, Rh and Ir, derived from measurements, the mean absolute error was 0.33 eV (29% of the mean size) in rev-vdW-DF2, 0.49 (43%) in r²SCAN+rVV10, 0.33 (29%) in optB88-vdW and 0.29 (25%) in RPBE. In rev-vdW-DF2, all of them were too strong. RPBE's error is mostly that of NH₃ and two alkanes, which it binds too weakly or not at all. In rev-vdW-DF2, 7 differences between them of over 0.2 eV (0.61 on average) were 25% off, and 100% had the right sign. So rev-vdW-DF2 missed our pass mark (0.2 eV and 25%, with differences under 50% off and 85% right in sign). Trends between faces are barely tested. No measured case had a halogen, a precursor or a large ligand, or was on Mo or a compound.", "A random 75 early fragments were searched again, about three times as hard and from another seed. In rev-vdW-DF2 that found a state over 0.1 eV lower (3% of a mean formation energy) in 6 of them, by at most 0.8 eV. The larger ones among them had had about 50 to 65 starts on PET-MAD, where later ones have 112."], "first_starts_that_became_something_else_on_PET-MAD": {"cyclo[C(CH)CCCHN]*": 4, "CCHCNCHC*": 3, "cyclo[C(C)CHCCHN]*": 3, "cyclo[C(NCHC)CCH]*": 2, "others": 5}, "formation_energy_eV": {"reaction": "5 CH4(g) + NH3(g) → CHC(C)NCHC* + 10.5 H2(g)", "rev-vdW-DF2": 7.51, "r²SCAN+rVV10": 8.66, "optB88-vdW": 7.59, "RPBE": 9.61, "range": "2.10 eV, 25% of their mean size (1.15 eV without RPBE)", "signs": "agree"}, "in_rev-vdW-DF2": {"bonded": "C to 3 Ni (×3); C to 1 Ni", "bonds_to_the_slab_Å": {"C1–Ni(s)": [1.83, 1.84, 1.89], "C5–Ni(s)": [2.03], "C6–Ni(s)": [1.82, 1.84, 1.94], "C7–Ni(s)": [1.91, 2.09, 2.13]}, "own_bonds_Å": {"C1–C2": 1.46, "C2–H3": 1.1, "C2–N4": 1.29, "N4–C5": 1.38, "C5–C6": 1.45, "C5–C7": 1.46, "C7–H8": 1.11}, "bader_charge_e": -1.14, "bader_charges_e": {"C1": -0.46, "C2": 0.66, "H3": 0.08, "N4": -1.09, "C5": 0.36, "C6": -0.41, "C7": -0.34, "H8": 0.07}, "work_function_eV": {"clean": 5.33, "with_it": 5.16}, "d_band_centre_of_the_bonded_atoms_when_clean_eV": -1.46, "moment_of_the_cell_μB": {"clean": 41.45, "with_it": 37.32}, "largest_move_of_a_slab_atom_Å": 0.22, "wavenumbers_cm-1": "156 213 250 281 344 393 443 465 500 520 569 610 632 721 874 889 1007 1048 1140 1212 1304 1479 2859 3000", "poses_and_their_eV_above_it_on_the_structures_mesh": [["C to 3 Ni (×3); C to 1 Ni", 0.0], ["C to 3 Ni (×3); C to 1 Ni", 0.14], ["C to 3 Ni (×3); C to 1 Ni", 0.23], ["C to 3 Ni (×3); C to 1 Ni", 0.31], ["C to 3 Ni (×2); C to 1 Ni; C to 2 Ni", 0.43]], "structure_Å": "C1 0.00 0.00 1.20; C2 0.51 0.22 2.55; H3 -0.10 -0.18 3.38; N4 1.60 0.84 2.87; C5 2.47 1.37 1.94; C6 3.45 0.61 1.20; C7 2.34 2.75 1.50; H8 1.74 3.40 2.17; Ni(s) -1.40 -0.80 0.20; Ni(s) -0.27 1.37 0.01; Ni(s) 1.05 -0.90 0.00; Ni(s) 2.16 1.32 -0.07; Ni(s) 3.52 -0.86 0.12; Ni(s) 4.74 1.29 0.09; Ni(s) 1.01 3.49 0.07; Ni(s) 3.48 3.47 0.14"}, "run_times": ["a search for a fragment's poses with the learned potential PET-MAD (72 atoms): 662 s on 16 vCPUs (AMD EPYC).", "relaxations with a learned potential, and not DFT (72 atoms): 18 s on one shared H100.", "rev-vdW-DF2 relaxation of a slab, 6 runs (64 to 72 atoms): 78 to 482 s each on 16 vCPUs (AMD EPYC, Intel Xeon).", "rev-vdW-DF2 single point on a slab, with a search for lower electronic states, 3 runs (64 to 72 atoms): 145 to 438 s each on 16 vCPUs (AMD EPYC, Intel Xeon).", "r²SCAN+rVV10 single point on a slab, with a search for lower electronic states, 2 runs (64 to 72 atoms): 550 to 1,316 s each on 16 vCPUs (Intel Xeon).", "optB88-vdW single point on a slab, with a search for lower electronic states, 2 runs (64 to 72 atoms): 158 to 168 s each on 16 vCPUs (AMD EPYC).", "RPBE single point on a slab, with a search for lower electronic states, 2 runs (64 to 72 atoms): 272 to 316 s each on 16 vCPUs (Intel Xeon).", "rev-vdW-DF2 force constants of an adsorbate by finite differences in the DFT code, 2 runs (72 atoms): 758 to 1,340 s each on 16 vCPUs (Intel Xeon)."]}